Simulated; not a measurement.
{"formula": "Ba2Cd(HPO4)2(H2PO4)2", "space_group": "P2_1/c", "property": "surface energy and band edges", "of": {"face": "(0 1 1)", "termination": "BaHO2, with HO at 0.31 Å beneath it as cut"}, "method": {"name": "r²SCAN on a slab, with HSE06 for the band edges that are marked so", "program": "dft", "known_error": "In our tests on ten faces, ionisation energies were on average 0.4 eV off in HSE06 and 0.8 in r²SCAN, and up to 1.1 and 1.7 too low (MgO), and seven faces' affinities 0.3 and 0.4 eV off on average, and up to 0.9 and 1.2; the surface energy is untested."}, "notes": ["The band edges are the crystal's own, and leave out the face's states in the gap.", "The cut breaks 9.3 Ba–O (2.75 to 2.92 Å) and 2.3 H–O (1.02 Å) bonds per nm², besides 2.3 H···O (1.58 Å) hydrogen bonds, for the two new faces together.", "The slab is bare and stoichiometric. A learned potential (PET-OMat) chose its cut and starting positions, from which r²SCAN relaxed it, with its middle held. A reconstruction may have been missed.", "The remaining notes are on the crystal's structure and ground state.", "The gap in r²SCAN is typically 20 to 30% too narrow, by our tests."], "caution": "Some of these results are doubtful; see the notes after them.", "values": {"surface_energy_J_per_m2": 0.43, "ionisation_energy_eV": 6.92, "electron_affinity_eV": 1.5, "ionisation_energy_hse06_eV": 7.74, "electron_affinity_hse06_eV": 1.15, "gap_at_face_eV": 5.13, "filled_surface_states_above_valence_top_eV": 0.15, "empty_surface_states_below_conduction_bottom_eV": 0.13, "tensile_surface_stress_averaged_over_directions_N_per_m": 0.7, "outer_atoms_move_out_from_slab_middle_A": {"O": -0.02, "H": -0.98, "Ba": -0.29}}, "structure": {"cell": {"a": 5.448, "b": 10.17, "c": 12.327, "beta": 100.22}, "sites": [["Ba", "4e", 0.1375, 0.154, 0.3227], ["Cd", "2a", 0, 0, 0], ["H", "4e", 0.2965, 0.5355, 0.066], ["H", "4e", 0.3807, 0.6748, 0.7563], ["H", "4e", 0.4321, 0.1814, 0.0608], ["P", "4e", 0.2372, 0.6971, 0.9472], ["P", "4e", 0.4148, 0.0093, 0.8013], ["O", "4e", 0.0737, 0.7247, 0.5106], ["O", "4e", 0.1614, 0.6967, 0.8233], ["O", "4e", 0.1758, 0.011, 0.8483], ["O", "4e", 0.2405, 0.5482, 0.9835], ["O", "4e", 0.3617, 0.0563, 0.1245], ["O", "4e", 0.3764, 0.5583, 0.1887], ["O", "4e", 0.4784, 0.1596, 0.785], ["O", "4e", 0.4798, 0.239, 0.5196]], "relaxed_in": "r²SCAN", "starting_structure": "a measured one from the Crystallography Open Database", "slab": {"atoms": 174, "thickness_A": 23.4, "surface_cell": {"a": 5.45, "b": 15.98, "gamma": 82.1}}}, "ground_state": {"method": "r²SCAN", "program": "dft", "energy_above_hull_meV_per_atom": 0, "magnetic_order": "none"}, "notes_on_the_results": {"notes": ["Relaxing forms new H–O bonds of 0.98 Å in place of severed ones.", "It moves H atoms by up to 1.5 Å, so the values are of a face that has rearranged, and may no longer end as it was cut.", "Another cut of this face gives 0.37 J/m²."]}, "run_times": {"this_property": ["The learned potential PET-OMat, first guess at the structure, which DFT may not use (58 atoms): 20 s on 4 vCPUs (AMD EPYC).", "The learned potential PET-OMat, screening and relaxations of candidate slabs, 4 runs: from 7.0 min (at most 128 atoms, 1 face) to 24 min (at most 200 atoms, 8 faces) on 16 vCPUs (AMD EPYC), summing to 56 min.", "r²SCAN relaxation in a fixed cell, 8 runs (cell with vacuum): from 48 s (58 atoms, 6 k-points, 12 steps) to 2.6 min (174 atoms, 4 k-points, 8 steps) on 16 vCPUs, summing to 13 min.", "r²SCAN single point, 16 runs: from 11 s (58 atoms, 16 k-points) to 89 s (174 atoms, 8 k-points, cell with vacuum) on 16 vCPUs, summing to 11 min.", "r²SCAN single point with band energies, 5 runs: from 10 s (58 atoms, 12 k-points, bands at 1 k-point) to 3.9 min (174 atoms, 8 k-points, bands at 22 k-points, cell with vacuum) on 16 vCPUs (AMD EPYC), summing to 13 min.", "r²SCAN single point with band energies (58 atoms, 8 k-points, bands at 1 k-point): 17 s on 4 vCPUs (Intel Xeon).", "HSE06 single point (58 atoms, 8 k-points): 35 s on 32 vCPUs (Intel Xeon).", "HSE06 single point, 4 runs (cell with vacuum): from 1.8 min (58 atoms, 6 k-points) to 2.5 min (116 atoms, 3 k-points) on 16 vCPUs (AMD EPYC), summing to 8.4 min.", "Together these used 27 vCPU-hours.", "These runs were for 4 cuts of its faces together."]}}